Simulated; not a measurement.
{"formula": "K2TbYTe4", "space_group": "P2/m", "property": "Bader charges", "method": {"name": "r²SCAN+rVV10, with Bader's analysis of the density", "program": "our DFT code", "known_error": "In our tests on ten compounds of lanthanides with 4f in the core, our DFT code's charge on the lanthanide was 0.03 to 0.08 e higher than VASP's, and no other element's differed by more."}, "notes": ["A Bader charge is not an oxidation state: in a salt it's usually smaller, and in an alloy it also counts how the atoms share the space.", "Our own script averages the atoms' charges, and gives any maximum of the density on a bond between two like atoms of a non-metal or metalloid to those atoms.", "The values leave out spin–orbit coupling.", "The remaining notes are on the crystal's structure and ground state.", "Tb is calculated as trivalent, with its 4f electrons held in the core, so their moment and levels are left out. Its PAW file is pslibrary's, regenerated with an added f projector that was set by agreement with VASP.", "The gap in r²SCAN+rVV10 is typically 20 to 30% too narrow, by our tests.", "With spin–orbit coupling a gap in r²SCAN+rVV10 is usually too narrow, so it needn't be nearer the real one than the gap without.", "The ground state's values with spin–orbit coupling are our DFT code's without it, plus the changes that VASP finds in r²SCAN, since our DFT code can't add it with our PAW files that hold 4f electrons in the core."], "caution": "The crystal's structure or ground state is in some doubt; see the notes after the results.", "structure": {"cell": {"a": 7.736, "b": 4.467, "c": 8.502, "beta": 107.66}, "sites": [["K", "1a", 0, 0, 0], ["K", "1e", 0.5, 0.5, 0], ["Tb", "1f", 0, 0.5, 0.5], ["Y", "1g", 0.5, 0, 0.5], ["Te", "2m", 0.2378, 0, 0.7123], ["Te", "2n", 0.263, 0.5, 0.288]], "relaxed_in": "r²SCAN+rVV10", "starting_structure": "a calculated one from the Alexandria database"}, "values": {"mean_charges_e": {"K": 0.79, "Tb": 1.79, "Y": 1.89, "Te": -1.32}, "mean_basin_volumes_Å3": {"K": 22.2, "Tb": 18.4, "Y": 16.6, "Te": 50.1}}, "ground_state": {"method": "r²SCAN+rVV10", "program": "our DFT code", "energy_above_hull_meV_per_atom": 0, "magnetic_order_without_4f_moments": "none"}, "notes_on_the_results": {"notes": ["The remaining notes are on the crystal's structure and ground state.", "The ground state's band edges weren't searched for again with spin–orbit coupling, so its gap with that may be too wide."]}, "run_times": {"this_property": ["Our DFT code, r²SCAN+rVV10 single point with Bader charges (8 atoms, 140 k-points): 37 s on 4 vCPUs (Intel Xeon)."]}}